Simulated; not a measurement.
{"series": "The residual resistivity of Al2Y (C15) as it loses its order", "what_changes": "the long-range chemical order, and lastly the lattice", "about": "These values are gathered from the members' own records, and the series may have further members that aren't given here. A pair of members is compared in the methods that have both. The methods disagree on it if two put it in opposite orders, each by more than any stated margin, and it's otherwise too close to tell if one is within that margin. Signs are counted likewise. A percentage is null where the mean size is within the margin. Agreement between methods doesn't show that they're right.", "quantities": [{"quantity": "the residual resistivity, in µΩ·cm", "methods_and_checks": [{"for": ["an order of 0.76", "an order of 0.01"], "about": "The Kubo–Greenwood formula on plane-wave DFT in VASP, with our own extrapolation from an added scattering rate η to none, in three random supercells of about 200 sites, with their atoms at rest after relaxations by a learned potential and then PBEsol. The cells' scatter leaves a value unsure by several per cent or more, in all the methods alike, so close members' order is unsure. We didn't calculate whether a crystal would hold so much disorder. We compared about 680 of our results with about 3 defects for each 100 sites, in PBEsol, with the dilute limit by another method and program, which they needn't match exactly. In hosts with ample carriers, about 530 defects with no spin gave a median of 0.99 times that limit, with four fifths between 0.78 and 1.22 times, and all between 0.3 and 2.5. Another 70 weak scatterers, whose limit is under 5 µΩ·cm, gave 0.8 to 2.3 times, and 34 that were run with spin 0.2 to 1.9. In semimetals and other hosts with few carriers, 46 gave 0.1 to 3.3 times. That leaves out the cases that we call unresolved and ten whose guests lay in another place, and no larger amount was compared. The functionals share these errors, so their spread is no bound on them. This method narrowly passed its lab check on crystals. r²SCAN (or PBEsol, for three with moments) was off by a factor of 1.32 on average, where our limit for passing is 1.35, against the measured residual resistivities of 21 crystals with 2 to 26% of vacancies or solutes. It gave 0.6 to 1.3 times the measured value, but 3.5 times for one nitride whose perfect crystal is unstable. It put in the right order all ten pairs that differ only in amount, and whose measured values differ by over 20%. None had interstitials or exchanged atoms, and none was of NiAl, TiN, Ru, Mo, Rh or Ir."}, {"for": ["amorphous"], "about": "The Kubo–Greenwood formula on plane-wave DFT in VASP, with our own extrapolation from an added scattering rate η to none, in three glasses of about 140 atoms that a learned potential quenched, with their atoms at rest after relaxations by a learned potential and then PBEsol. The cells' scatter leaves a value unsure by several per cent or more, in all the methods alike, so close members' order is unsure. We haven't tested the size of the glass's cell, or the speed of its quench. This method missed its lab check on glasses. r²SCAN (or PBEsol, for one with moments) was off by a factor of 1.5 on average, where our limit for passing is 1.35, against the measured resistivities of 14 amorphous alloys of transition metals with Si, Al or N. It was too low for 12 of them, and sevenfold too low for the richest in Si. It also put two of Ti with Si in the wrong order, among three pairs that differ only in composition. All were of two elements, only one had N, and none had Cu, Ru, Rh, Ir, B, C, O or two transition metals."}], "members": [{"member": "an order of 0.76", "r²SCAN": 147.0, "PBEsol": 144.0, "LDA": 144.0}, {"member": "an order of 0.01", "note": "In the relaxation up to 87% of a cell's atoms on sites moved by over 0.6 Å, so the lattice has partly rebuilt itself, and the name says only how it began. A cell changed its shape by 4%, which a film's surroundings might not allow.", "r²SCAN": 157.0, "PBEsol": 151.0, "LDA": 152.0}, {"member": "amorphous", "r²SCAN": 174.0, "PBEsol": 167.0, "LDA": 168.0}], "agreement": {"margin": 2.0, "all methods": {"on_each_member's_sign": {"agree": 3, "disagree": 0}, "on_each_pair's_order": {"agree": 3, "disagree": 0}}, "PBEsol against r²SCAN": {"on_each_member's_sign": {"agree": 3, "disagree": 0}, "on_each_pair's_order": {"agree": 3, "disagree": 0}, "mean_difference": -5.33, "mean_absolute_difference_as_percent_of_the_mean_size": 3.3, "mean_absolute_difference_in_changes_between_members_as_percent_of_their_mean_size": 14.8}, "LDA against r²SCAN": {"on_each_member's_sign": {"agree": 3, "disagree": 0}, "on_each_pair's_order": {"agree": 3, "disagree": 0}, "mean_difference": -4.67, "mean_absolute_difference_as_percent_of_the_mean_size": 2.9, "mean_absolute_difference_in_changes_between_members_as_percent_of_their_mean_size": 11.1}}}]}